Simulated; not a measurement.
{"formula": "Au6Zn3Ga", "space_group": "P2_1/m", "property": "relaxed structure and formation energy", "method": {"name": "r²SCAN", "program": "dft", "known_error": "On alloys and other crystals with few anions or none in our tests, it missed measured formation enthalpies by 0.05 eV per atom and volumes by 1.5% on average. Its competing phases and elements may have used any of our builds. Put on one zero, their energies agreed within 0.13 meV per atom in nine of ten, but about one magnetic run in fifty ended in another state."}, "notes": ["DFT took every step of the relaxation. No distortion of lower symmetry was looked for, except any that an order of spins or orbitals brings, so the crystal may be unstable against one.", "The values with spin–orbit coupling rest on a further run, with no atom moved. All the others leave it out.", "The hull is built from a list of measured and predicted phases of these elements, in the same method. Most of those were relaxed by a learned potential and then loosely by DFT, which in a few left the potential's cell as it was.", "In our tests the cohesive energies of 22 transition metals missed by 0.4 eV per atom on average, and a compound carries its elements' errors in proportion.", "The states at the Fermi level are averaged over about 0.1 eV.", "A label such as Au1 counts that element's sites, in the structure's order.", "The formation energy is relative to fcc Au, hcp Zn and α-Ga.", "Our list of phases has no other structure of this formula, so none was compared."], "structure": {"cell": {"a": 7.969, "b": 4.492, "c": 9.902, "beta": 109.8}, "sites": [["Au", "2e", -0.0236, 0.25, 0.4098], ["Au", "2e", 0.2161, 0.25, 0.04], ["Au", "2e", 0.3063, 0.25, 0.3491], ["Au", "2e", 0.4599, 0.25, 0.6447], ["Au", "2e", 0.6113, 0.25, 0.1876], ["Au", "2e", 0.8892, 0.25, 0.8045], ["Zn", "2e", 0.17, 0.25, 0.7179], ["Zn", "2e", 0.7063, 0.25, 0.5032], ["Zn", "2e", 0.9233, 0.25, 0.1237], ["Ga", "2e", 0.587, 0.25, 0.9192]], "relaxed_in": "r²SCAN", "before_relaxation": {"source": "a calculated one from the Alexandria database", "space_group": "P2_1/m", "cell": {"a": 7.923, "b": 4.579, "c": 9.92, "beta": 109.75}, "sites": [["Au", "2e", 0.0232, 0.25, 0.4187], ["Au", "2e", 0.2421, 0.25, 0.0126], ["Au", "2e", 0.3412, 0.25, 0.3315], ["Au", "2e", 0.4199, 0.25, 0.6301], ["Au", "2e", 0.6503, 0.25, 0.2023], ["Au", "2e", 0.8572, 0.25, 0.8249], ["Zn", "2e", 0.1293, 0.25, 0.7171], ["Zn", "2e", 0.7269, 0.25, 0.5216], ["Zn", "2e", 0.9556, 0.25, 0.1242], ["Ga", "2e", 0.5567, 0.25, 0.9114]]}}, "values": {"formation_energy_eV_per_atom": -0.154, "energy_above_hull_meV_per_atom": 43, "cohesive_energy_eV_per_atom": 2.93, "band_gap_eV": 0.0, "states_at_fermi_level_per_eV_per_atom": 0.26, "unenhanced_sommerfeld_coefficient_mJ_per_K2_per_mol_of_atoms": 0.61, "density_g_per_cm3": 14.42, "volume_Å3_per_atom": 16.67, "magnetic_order": "none", "formation_energy_with_spin_orbit_eV_per_atom": -0.159, "band_gap_with_spin_orbit_eV": 0.0, "states_at_fermi_level_with_spin_orbit_per_eV_per_atom": 0.27, "dimensions_of_bonding": 3, "is_polar": false, "nearest_neighbours_Å": {"Au–Ga": 2.56, "Au–Zn": 2.61}, "neighbours": {"Au1": "7 Zn (5 at 2.61 to 2.92 and 2 at 3.27 Å) and 4 Au (2 at 2.81, 1 at 2.89 and 1 at 2.99 Å)", "Au2": "2 Ga at 2.69 Å, 4 Zn (1 at 2.73, 2 at 2.77 and 1 at 3.08 Å) and 5 Au at 2.85 to 3.00 Å", "Au3": "4 Zn (2 at 2.70, 1 at 3.03 and 1 at 3.11 Å) and 8 Au (7 at 2.76 to 2.91 and 1 at 3.33 Å)", "Au4": "1 Ga at 2.56 Å, 4 Zn (1 at 2.65, 2 at 2.76 and 1 at 2.77 Å) and 6 Au at 2.76 to 3.25 Å", "Au5": "3 Ga (1 at 2.60 and 2 at 2.74 Å), 4 Zn (1 at 2.77, 2 at 2.80 and 1 at 2.96 Å) and 5 Au (2 at 2.96, 2 at 2.99 and 1 at 3.33 Å)", "Au6": "5 Zn at 2.65 to 3.08 Å, 6 Au at 2.85 to 3.25 Å and 1 Ga at 2.99 Å", "Zn1": "8 Au at 2.65 to 3.08 Å, 2 Zn at 2.97 Å and 1 Ga at 3.25 Å", "Zn2": "11 Au at 2.61 to 3.27 Å", "Zn3": "9 Au at 2.66 to 3.11 Å, 1 Ga at 2.76 Å and 2 Zn at 2.97 Å [anticuboctahedron]", "Ga": "7 Au at 2.56 to 2.99 Å and 2 Zn at 2.76 and 3.25 Å"}, "shortest_distances_of_other_pairs_Å": {"Ga–Ga": 3.32}, "lowest_mixture_of_other_formulas": [{"formula": "Au5Zn3", "space_group": "Ibam", "share_of_atoms": 0.8, "formation_energy_eV_per_atom": -0.192, "structure_is_from": "the Materials Project"}, {"formula": "AuGa", "space_group": "Pnma", "share_of_atoms": 0.2, "formation_energy_eV_per_atom": -0.219, "structure_is_from": "the Materials Project"}], "energy_above_that_mixture_meV_per_atom": 43}, "notes_on_the_results": {"notes": ["No lower state came from starting with parallel spins."]}, "run_times": {"relaxation_and_ground_state": ["The learned potential PET-MAD, first guess at the structure, which DFT may not use (20 atoms): 15 s on 4 vCPUs (AMD EPYC).", "r²SCAN single point, 2 runs (20 atoms, spin-polarised): 40 s (32 k-points) and 65 s (36 k-points) on 4 vCPUs (Intel Xeon).", "r²SCAN single point, 8 runs (20 atoms): from 14 s (96 k-points, light settings) to 48 s (280 k-points) on 16 vCPUs (Intel Xeon), summing to 4.0 min.", "r²SCAN relaxation, 5 runs (20 atoms): from 25 s (50 k-points, 9 steps) to 75 s (280 k-points, 6 steps) on 16 vCPUs, summing to 4.6 min.", "r²SCAN single point with band energies (20 atoms, 144 k-points, bands at 216 k-points): 83 s on 16 vCPUs (Intel Xeon).", "r²SCAN single point with density of states (20 atoms, 70 k-points, 560-point k-mesh for the density of states): 42 s on 16 vCPUs (Intel Xeon).", "r²SCAN+SOC single point with density of states (20 atoms, 70 k-points, 560-point k-mesh for the density of states): 3.6 min on 16 vCPUs (Intel Xeon).", "Together these used 4.0 vCPU-hours."]}}